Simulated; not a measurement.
{"formula": "Ta2Fe3Al", "space_group": "P6_3/mmc", "property": "optical response and colour of a metal", "method": {"name": "r²SCAN", "program": "dft", "known_error": "In our tests on 21 metals, its reflectance near 633 nm missed the measured one by 4 percentage points in the median, but by 19 to 28 in copper, TiN and AuAl₂, and in an earlier test by 38 in VN."}, "notes": ["The spectrum is that of independent particles, without local fields or spin–orbit coupling. The free electrons' damping isn't calculated, but taken as 0.1 eV. The transitions between bands are smeared by 0.1 eV, and their lifetimes, which would smooth peaks and dips, are left out.", "A reflectance is a flat surface's at normal incidence, and the colour is that of its mirror reflection in daylight. They and ε are means over polarisations. The film is free-standing and has that mean ε, and the sunlight is AM1.5G. The sphere is far smaller than the wavelength, and a value for a range is a mean over photon energy.", "These are the figures of the magnetic order that is given, and can change much with that order. The plasma energy and colour can be far off if the moments are false.", "The lowest plasmon is taken as the first energy at which ε₁ rises through zero with an ε₂ under 2, or under 5 if that zero is sharp. The strongest peak of energy loss can lie far higher. Over 8 eV ε₁ often grazes zero, so the plasmon can be many eV wide, and another zero could have counted. Its energy hasn't been tested against measurement.", "The remaining notes are on the crystal's structure and ground state.", "r²SCAN can give a metal moments that are too large, or that the real one lacks, and can choose the wrong order."], "values": {"unscreened_plasma_energy_of_free_electrons_eV": 2.01, "least_unscreened_plasma_energy_over_polarisations_eV": 1.89, "polarisation_of_plasmon_and_onset": "along c", "lowest_plasmon_eV": 20.32, "interband_onset_eV": null, "reflectance_percent": {"450 nm": 55, "550 nm": 55, "633 nm": 60, "650 nm": 60}, "permittivity_at_633_nm": {"ε1": -2.4, "ε2": 26}, "interband_ε2": {"0.5 eV": 86, "0.75 eV": 65, "1 eV": 54, "1.25 eV": 41, "1.5 eV": 34, "2 eV": 25, "3 eV": 17, "5 eV": 8.9}, "plasmonic_quality_−ε1/ε2_at_633_nm": 0.09, "colour_CIELAB": {"L*": 80, "a*": 3, "b*": 1, "C*": 3}, "sunlight_absorbed_by_an_opaque_piece_percent": 39, "daylight_through_a_10_nm_film_percent": 19, "width_of_hyperbolic_range_eV": 0.0, "absorption_of_a_small_sphere_in_water_um2_per_um3": {"400 to 700 nm": 13, "700 to 1350 nm": 3.8}, "mean_interband_ε2_from_800_to_2500_nm": 54}, "structure": {"cell": {"a": 4.847, "c": 8.059}, "sites": [["Ta", "4f", "1/3", "2/3", 0.0639], ["Fe", "6h", 0.828, 0.656, 0.25], ["Al", "2a", 0, 0, 0]], "relaxed_in": "r²SCAN", "starting_structure": "a calculated one from the Alexandria database"}, "ground_state": {"method": "r²SCAN", "program": "dft", "energy_above_hull_meV_per_atom": 0, "magnetic_order": "antiferromagnetic"}, "notes_on_the_results": {"notes": ["The free electrons' plasma energy is 2.01 eV (1.9 across c and 2.2 along c). The plasmon is given for light polarised along c, where the crystal conducts best. That polarisation's ε₁ first rises through zero at 0.95 eV, but with an ε₂ of 43 that is too damped to count as a plasmon. The lowest zero that is sharp, or has little loss, is the plasmon at 20.32 eV.", "For light polarised along c, the ε₂ of the transitions between bands is already over 1 at 0.3 eV, the lowest energy that is looked at, so no onset is given. A clear window, in which it stays under 1 just above the plasmon, is looked for only where the plasmon lies under 5 eV.", "At 633 nm, depending on the polarisation, it reflects 59% across c and 62% along c, a contrast of 3 points.", "The absorption of a small sphere of it in water has no strong, clear peak between 0.5 and 5 eV, but rises to 60 μm² per μm³ by 5 eV. The sphere's plasmon needs ε₁ near −3.5 and a small ε₂.", "From 0.3 eV, the lowest energy that is looked at, to 0.95 eV, ε₁ is negative for one polarisation and positive for another, and that is the widest of several such stretches. But to count as hyperbolic it has to be larger in size than ε₂ in both, and no such range is 0.05 eV wide. Within that stretch it comes nearest at 0.40 eV, where ε is 41 + 97i across c and −56 + 119i along c."]}, "run_times": {"this_property": ["r²SCAN single point with independent-particle optics (12 atoms, 600 k-points, 180 bands, k·p interpolation between the k-points, spin-polarised): 90 s on 16 vCPUs (AMD EPYC)."]}}